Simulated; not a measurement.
{"material": "amorphous Al₆₅Si₃₅ oxide", "nominal_atomic_percent": {"Al": 24.3, "O": 62.62, "Si": 13.08}, "how_its_cells_were_made": "The learned potential PET-MAD-S 1.6 cooled 6 melts of about 99 atoms (starting temperature 3600 to 4100 K) at 80 to 91 K/ps, with its pressure corrected to DFT's, to 45% of their starting temperature, and then to 300 K in a few ps. VASP, in r²SCAN+rVV10 without spin, then relaxed each glass's atoms and volume at 0 K. Springs kept the hot anions from pairing. So fast a quench leaves more disorder than a real glass has, and the composition may really crystallise or unmix.", "cell": "Number 5 of 6. One cell's values scatter about the glass's.", "atoms_in_the_cell": {"Al": 24, "O": 62, "Si": 13}, "structure": {"method": "A learned potential's quench, last relaxed in r²SCAN+rVV10 by our DFT code.", "cubic_cell_side_angstrom": 10.522, "positions_angstrom": {"Al": [[5.93, 9.32, 0.61], [6.06, 6.83, 8.81], [3.52, 4.46, 9.49], [8.24, 5.96, 4.95], [1.68, 10.06, 10.18], [4.46, 1.35, 10.16], [2.32, 5.84, 2.1], [9.18, 9.48, 9.84], [5.74, 7.5, 6.28], [0.98, 7.06, 9.07], [9.04, 6.52, 10.1], [10.21, 1.67, 0.55], [8.75, 7.74, 7.26], [7.47, 1.23, 0.18], [5.53, 2.55, 2.27], [2.36, 2.71, 0.72], [7.04, 1.03, 4.76], [8.38, 3.02, 2.65], [5.02, 9.98, 8.26], [4.79, 3.51, 6.49], [8.93, 8.83, 3.95], [3.39, 5.84, 7.22], [8.91, 10.39, 6.67], [0.77, 3.37, 2.92]], "O": [[9.23, 6.89, 3.76], [1.97, 4.19, 1.77], [7.5, 6.99, 6.17], [4.04, 3.07, 0.11], [6.45, 3.29, 7.11], [7.62, 9.92, 0.15], [9.93, 9.1, 2.51], [2.54, 6.01, 3.77], [5.23, 6.2, 7.37], [8.62, 0.29, 4.36], [5.16, 9.13, 2.15], [9.94, 3.01, 10.04], [3.19, 10.46, 4.74], [7.32, 8.69, 3.46], [2.66, 1.01, 10.35], [7.07, 5.12, 4.06], [9.96, 1.22, 6.3], [5.94, 8.59, 7.74], [7.87, 6.78, 8.8], [5.74, 7.71, 10.38], [8.6, 6.41, 1.22], [10.4, 6.81, 7.5], [10.05, 7.96, 9.96], [3.17, 7.58, 6.8], [9.84, 4.52, 2.54], [5.08, 5.49, 9.91], [4.16, 1.57, 2.85], [1.72, 9.05, 1.04], [6.96, 2.22, 3.51], [5.89, 1.48, 0.82], [7.28, 0.83, 6.57], [5.33, 1.27, 8.39], [8.66, 1.73, 1.37], [9.54, 5.09, 5.66], [10.46, 0.16, 10.18], [8.82, 9.39, 8.12], [0.96, 2.02, 1.67], [5.15, 7.98, 4.74], [4.72, 2.05, 5.48], [7.76, 1.71, 9.05], [3.99, 4.8, 5.54], [0.75, 0.44, 4.14], [3.4, 6.61, 1.02], [0.02, 5.59, 9.86], [2.48, 6.03, 8.84], [1.35, 9.38, 6.2], [7.13, 3.93, 1.75], [1.76, 3.5, 4.37], [1.71, 5.42, 6.17], [5.67, 10.5, 4.34], [4.88, 4.1, 2.81], [0.67, 6.8, 2.01], [9.16, 8.84, 5.76], [5.88, 6.34, 1.97], [0.15, 4.12, 7.76], [9.78, 2.53, 3.78], [3.79, 4.05, 7.83], [1.87, 3.65, 9.76], [3.5, 10.12, 7.51], [1.72, 8.77, 8.79], [4.81, 10.06, 10.01], [1.69, 8.6, 3.66]], "Si": [[9.98, 1.21, 4.69], [4.95, 6.51, 0.68], [5.77, 8.93, 3.62], [6.23, 4.94, 2.7], [0.87, 8.52, 2.26], [6.76, 1.89, 7.8], [0.36, 4.05, 9.34], [9.67, 6.14, 2.37], [1.74, 9.82, 4.7], [2.48, 8.92, 7.29], [0.16, 5.34, 6.71], [4.28, 1.01, 4.33], [2.53, 4.83, 4.81]]}}, "density": {"method": "The volume that VASP's r²SCAN+rVV10 gave after the learned potential's quench.", "known_error": "It was 4% from the measured density (root mean square) in 45 oxide glasses and dense films.", "g_per_cm3": 2.86}, "thermal_conductivity": {"method": "Calculated by the harmonic theory of Allen and Feldman, in r²SCAN+rVV10 without spin, by our plane-wave PAW DFT code. That relaxed the cell's atoms again at its volume, to 0.003 eV/Å, and found its force constants by perturbation theory, at 500 eV and Γ. They were interpolated to 4×4×4 wavevectors, with the long-ranged forces of the Born charges. A mode's diffusivity sums its couplings to the others by the heat flux, and we gave that sum's delta function a Gaussian's standard deviation of 1.6 meV, which is four spacings of the lower half of the modes. The modes have Bose–Einstein statistics, and the structure is frozen at every temperature. Anharmonicity, the long free paths of sound waves, any electrons' heat and a film's interfaces are left out.", "known_error": "It usually reads low, and it failed its check on films. For about 55 bulk oxide glasses at room temperature, it gave a median 0.8 of the measured value, and 0.65 to 1.1 for eight in ten. About a quarter of those were measured as diffusivities, which we multiplied by our own heat capacities. For 19 oxide and nitride films the median was 0.8 too, but that range was 0.5 to 1.6, and it predicted the changes between one laboratory's films no better than assuming none. In–Zn and In–Ga–Zn oxides read 0.45 to 0.75, and no oxide of Hf or Zr could be checked. Other temperatures are nearly unchecked, and the cold values can be much lower still, as Si₃N₄'s was at 100 K.", "at_300_k_w_per_m_k": 1.19, "along_x_y_and_z_at_300_k_w_per_m_k": [1.17, 1.16, 1.25], "by_temperature_w_per_m_k": {"100 K": 0.501, "150 K": 0.76, "200 K": 0.95, "250 K": 1.09, "300 K": 1.19, "400 K": 1.32, "500 K": 1.4, "600 K": 1.45}}, "dielectric_response": {"method": "Perturbation theory in r²SCAN+rVV10 by our DFT code, on a shifted 2×2×2 mesh, with the ions' part from the harmonic modes at Γ. One soft mode can dominate that part in a cell.", "known_error": "These weren't themselves checked against measurements. In 356 oxide cells both constants were a median 2% above those of a method in VASP, whose static constant erred by about 25% against measured oxides. That one was 1.6 to 1.8 times too high for five of nine films with much La or Zr, and only 0.4 to 0.6 of the four highest measured constants, those of Nb₂O₅, SrTa₂O₆, LaLuO₃ and a bismuth borate.", "electronic_dielectric_constant": 2.59, "static_dielectric_constant": 6.83, "mean_born_charges_e": {"Al": 2.76, "O": -1.72, "Si": 3.13}}, "run_times": ["r²SCAN+rVV10 relaxation, perturbation theory with a field and Allen–Feldman sums in our DFT code (99 atoms): 339 s on 16 vCPUs (AMD EPYC)."]}